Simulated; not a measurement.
{"property": "core-level binding energies and their shifts (XPS)", "surface": "α-quartz SiO₂(0001) with 9.7 geminal silanols per nm²", "species": "O (oxygen atom), after a reaction on the surface. It has become HO2 (with OH from the slab, bonded to the surface's Si). Within the slab 1 Si–O bond opened.", "structure_from": "r²SCAN+rVV10 in our DFT code relaxed it, after a search with a learned potential. That search was for the whole adsorbate and met this product on the way, so other products may lie lower, and the barrier to it wasn't calculated. In that functional it lies at -1.57 eV from the clean slab and the free adsorbate.", "series": ["Core levels of the products of the adsorption of single atoms on α-quartz SiO₂(0001) with 9.7 geminal silanols per nm², changing the element", "Core levels of the products of the adsorption of OHx on α-quartz SiO₂(0001) with 9.7 geminal silanols per nm², changing the number of H", "Core levels of the products of the adsorption of O on hydroxylated SiO₂, changing its form and face", "Core levels of the products of the adsorption of O on α-quartz SiO₂(0001), changing how the surface is ended"], "slab": "The slab was cut from the bulk crystal, with five planes of Si. Its lowest layers are held at the bulk's places, and their cut bonds are capped with OH. Its top was annealed with the learned potential PET-MAD-S 1.6, and r²SCAN+rVV10 then chose among several forms. Here its cell has 35 Si, 85 O and 28 H in all, on 1.44 nm², which makes 0.70 of the added species per nm².", "definition": "A binding energy is the energy that takes one electron out of that atom's core shell, with the other electrons relaxed and the nuclei held, as in the main line of an X-ray photoelectron spectrum (XPS). It counts from the clean face's vacuum level, with the substrate's own lines held where they are on the clean face, as spectra are aligned in practice. A measured spectrum counts from the sample's Fermi level, and so lies several eV lower, so it's the distances between the lines here, the substrate's included, that compare with one. A shift is this line less the other, so that a positive one is a higher binding energy. Its initial-state part is the change in the depth of the shell's Kohn–Sham level without a hole, and its final-state part is the rest, which is negative where the hole is better screened. Satellites, multiplets and vibrations are left out.", "method": "Plane-wave PAW DFT in VASP 6.6.1, in r²SCAN, HSE06 and PBEsol, all on that one structure, with a cutoff of 450 eV, real-space projectors, Gaussian smearing of 0.05 eV, the Γ point, and the Coulomb kernel cut off across the vacuum. The PAW files are Si_GW, O and H. Each energy is the difference of two self-consistent total energies, with and without the hole (ΔSCF). The hole is spherical and has no spin, and the rest of the core is frozen. The runs have no spin. The electron leaves the slab. Our own classical correction turns the thin slab, with a hole in every cell, into a thick solid with one hole. It treats the hole as a charge in a layered dielectric (after Komsa and Pasquarello, Phys. Rev. Lett. 110, 095505, 2013), whose permittivity is the slab's own answer to a field in r²SCAN. With a hole the bands' fillings are held, with few or no empty bands, so VASP's warnings of too few bands and of their order are expected. The energy is minimised until a step gains under 3 meV, or for at most 16 steps (twice, if those still gain over 30), in PBEsol from the ground state's orbitals, and then in each other functional from the last one's. That aims at the state which grows out of the ground state, though where the hole pulls an empty level down, electrons can drift into it. Charges are Bader's, from critic2, and count the hole's own. They're only a rough guide to a shift, since a hole makes its atom's basin swell, and the border between two atoms of one element moves easily. So a species' gain of Bader electrons overstates what the hole draws from the slab, most of all where its atom is bonded to the surface. A bond here is a distance within about 0.4 Å of the sum of two covalent radii.", "scale": "The calculation gives only differences, so each functional is made to match one measured line of each element, which no shift depends on: O 1s at 539.9 eV in H2O gas (as given by Ozaki et al., 2016); Si 2p3/2 at 107.1 eV in SiH4 gas (our estimate from the 107.3 eV that Ozaki et al., 2016 give for Si 2p, which we take for the doublet's centre).", "known_errors": "Our lab check was on OH, water and small molecules on oxides, half of them on TiO₂. r²SCAN missed 14 measured shifts between two lines of one element in one sample by 0.30 eV on average, or 11% of their mean size (HSE06 by 0.31 eV and PBEsol by 0.29 eV), and by 1.1 at most, and had the right sign in 14 of the 14 of 0.2 eV or more. It missed 4 distances between lines of unlike elements by 0.34 eV on average, or 0.16% (HSE06 by 0.26 eV and PBEsol by 0.53 eV), and by 0.5 at most. That met our own marks. It had no case like this one, with such a species on this sort of substrate, so these values' errors may be larger. On the molecules by which we chose the PAW files, r²SCAN's shifts differed on average from those of all-electron PySCF, whose whole core relaxes, by 0.03 eV for O (2%; 8 molecules; 0.05 eV in the final-state part alone) and 0.18 eV for Si (7%; 6 molecules; 0.11 eV in the final-state part alone). In tests on a few insulators and semiconductors, a line moved by 0.03 eV on average and 0.16 at most with the holes twice as far apart, at the same coverage (21 holes, in PBEsol); by 0.03 eV on average and 0.10 at most with a thicker slab (9 holes, in PBEsol); by 0.01 eV on average and 0.08 at most with a finer k-mesh (15 holes, in PBEsol); by 0.03 eV on average and 0.13 at most with a cutoff of 600 eV and exact projectors (9 holes, in r²SCAN). Between our thin slabs of one compound, the distance of the substrate's own lines from each other varies by up to about 0.4 eV (0.7 in SrTiO₃). No shift of a surface species from a free molecule was checked against measurements, and such a one also has the error of the face's vacuum level. The lines are for this coverage, and include the field of the species in the other cells. In three PBEsol tests outside metals, a quarter of the coverage moved a line by 0.14 to 0.37 eV, or 14 to 27% of the species' change to the vacuum level. A line also depends on its structure: bonds 0.02 Å shorter moved one molecule's Hf 4f by 0.22 eV.", "substrate": {"about": "Its own lines are of a hole on one atom near the clean slab's middle, which is only 5 Å under its outermost atoms, moved by their initial-state shifts to the mean of that element's atoms there.", "binding_energy_eV": {"Si 2p3/2": {"r²SCAN": 108.69, "HSE06": 108.74, "PBEsol": 108.44}, "O 1s": {"r²SCAN": 538.0, "HSE06": 537.98, "PBEsol": 537.98}}, "electronic_permittivity_in_the_slab's_middle_in_r²SCAN": 2.4, "change_of_the_vacuum_level_from_the_clean_face's_in_r²SCAN_eV": 0.1}, "lines": [{"line": "O 1s", "atom": "O1", "which_is": "O, bonded to O and Si of the surface", "atoms_like_it_with_itself": 1, "bond_lengths_ang": {"surface O": [1.46], "surface Si": [1.65]}, "height_over_the_clean_face's_outermost_heavy_atom_ang": 0.4, "doubt": "Its energy was slow to settle, probably as electrons drifted into a level that the hole pulls down. So every functional's value may include some or all of that transfer, and a measured line may be split, or lie higher. ", "binding_energy_eV": {"r²SCAN": 539.18, "HSE06": 539.28, "PBEsol": 539.19}, "shifts": [{"from": "the substrate's own line", "eV": {"r²SCAN": 1.17, "HSE06": 1.3, "PBEsol": 1.21}, "initial-state_part_in_r²SCAN_eV": 1.15, "final-state_part_in_r²SCAN_eV": 0.02}, {"from": "free H2O's O bonded to 2 H", "eV": {"r²SCAN": -0.72, "HSE06": -0.62, "PBEsol": -0.71}, "initial-state_part_in_r²SCAN_eV": 1.9, "final-state_part_in_r²SCAN_eV": -2.62}], "in_r²SCAN": {"bader_charge_without_and_with_the_hole_e": [-0.81, -0.42], "species'_gain_of_bader_electrons_with_the_hole": 0.61, "correction_for_the_hole's_images_already_included_eV": 2.34}}, {"line": "Si 2p3/2", "atom": "Si2", "which_is": "surface Si bonded to 3 O, and to O of the species", "atoms_like_it_with_itself": 1, "bond_lengths_ang": {"O": [1.61, 1.62, 1.62], "species O": [1.65]}, "height_over_the_clean_face's_outermost_heavy_atom_ang": -1.0, "binding_energy_eV": {"r²SCAN": 108.63, "HSE06": 108.69, "PBEsol": 108.39}, "shifts": [{"from": "the substrate's own line", "eV": {"r²SCAN": -0.06, "HSE06": -0.04, "PBEsol": -0.05}, "initial-state_part_in_r²SCAN_eV": -0.18, "final-state_part_in_r²SCAN_eV": 0.12}], "in_r²SCAN": {"bader_charge_without_and_with_the_hole_e": [3.21, 3.45], "correction_for_the_hole's_images_already_included_eV": 2.27}}, {"line": "O 1s", "atom": "O3", "which_is": "surface O bonded to H, and to O of the species", "atoms_like_it_with_itself": 1, "bond_lengths_ang": {"H": [0.99], "species O": [1.46]}, "hydrogen_bonds": ["donated to O, 1.75 Å from the H", "accepted from O, 1.70 Å from the H"], "height_over_the_clean_face's_outermost_heavy_atom_ang": 0.1, "doubt": "Its energy was slow to settle, probably as electrons drifted into a level that the hole pulls down. So every functional's value may include some or all of that transfer, and a measured line may be split, or lie higher. ", "binding_energy_eV": {"r²SCAN": 539.51, "HSE06": 539.62, "PBEsol": 539.46}, "shifts": [{"from": "the substrate's own line", "eV": {"r²SCAN": 1.5, "HSE06": 1.64, "PBEsol": 1.48}, "initial-state_part_in_r²SCAN_eV": 1.46, "final-state_part_in_r²SCAN_eV": 0.04}], "in_r²SCAN": {"bader_charge_without_and_with_the_hole_e": [-0.71, -0.44], "correction_for_the_hole's_images_already_included_eV": 2.34}}], "agreement_of_the_functionals": {"shifts_whose_sign_they_agree_on": 3, "shifts_whose_sign_they_disagree_on": 0, "other_shifts_within_0.1_eV_of_zero_in_one_or_more": 1, "their_mean_span": "0.10 eV, or 12% of the shifts' mean size"}, "clean_face's_top_atoms'_binding_energies_in_r²SCAN_eV": ["O bonded to H and Si, 0.3 Å deep: 538.32", "Si bonded to 4 O, 1.0 Å deep: 108.69", "O bonded to 2 Si, 1.5 Å deep: 538.17", "O bonded to 2 Si, 2.3 Å deep: 538.12", "Si bonded to 4 O, 2.8 Å deep: 108.73"], "structure": {"about": "In Å, with z along the outward normal. The atoms with lines are numbered, and the rest of the species and the slab's nearest atoms follow.", "cell_ang": [[12.878, 0.0, 0.0], [-6.439, 11.153, 0.0], [0.0, 0.0, 20.0]], "atoms": ["O1 0.00 0.00 0.00", "Si2 0.76 -0.40 -1.42", "O3 -0.90 1.10 -0.30", "H -1.77 0.65 -0.38", "O 1.84 0.69 -1.90", "O -0.31 -0.56 -2.63", "O 1.63 -1.68 -0.96", "H -0.09 2.59 -0.41", "H 1.19 -2.49 -0.63", "O 0.42 3.38 -0.68", "O -3.40 0.15 -0.74", "O -2.84 2.31 -1.90", "H 3.37 -1.15 -0.43", "Si 2.27 1.53 -3.22", "Si -1.38 -1.64 -3.19", "O -1.85 -2.49 -1.89", "Si -4.11 1.42 -1.44", "H -3.78 -0.74 -0.56", "O 1.93 -2.57 -3.88", "O 0.97 2.21 -3.87"]}, "run_times": ["the ground state of a slab in VASP, in PBEsol and then r²SCAN and then HSE06, with its answer to a field (148 atoms): 1,292 s on 16 vCPUs (AMD EPYC).", "a core hole of a slab in VASP, in PBEsol and then r²SCAN and then HSE06, 3 runs (148 atoms): 1,014 to 1,438 s each on 16 vCPUs (AMD EPYC)."]}